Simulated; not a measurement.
{"formula": "Ni31Si12", "space_group": "P321", "property": "relaxed structure and ground state", "method": {"name": "r²SCAN+rVV10", "program": "dft", "in_general": "The crystal is relaxed with density functional theory in a plane-wave PAW code, using r²SCAN+rVV10, with spin. That is r²SCAN, a meta-GGA functional, with the nonlocal rVV10 term for dispersion forces. DFT starts from a learned potential's guess (PET-MAD or PET-OMat) where that lies near the starting structure, and from the starting structure too where the guess goes far. A few collinear magnetic orders are tried wherever a moment survives, and the relaxation keeps the starting symmetry unless such an order lowers it. All this is at 0 K, for perfectly ordered crystals, without zero-point energy, spin–orbit coupling or a Hubbard U."}, "values": {"volume_Å3_per_atom": 10.57, "density_g_per_cm3": 7.88, "formation_energy_eV_per_atom": -0.477, "cohesive_energy_eV_per_atom": 5.36, "band_gap_eV": 0.0, "magnetic_order": "none"}, "structure": {"cell": {"a": 6.58, "c": 12.119}, "sites": [["Ni", "1a", 0, 0, 0], ["Ni", "2c", 0, 0, 0.4027], ["Ni", "2d", "1/3", "2/3", 0.0668], ["Ni", "2d", "1/3", "2/3", 0.5727], ["Ni", "6g", 0.0334, 0.3578, 0.195], ["Ni", "6g", 0.0364, 0.7022, 0.6978], ["Ni", "6g", 0.0595, 0.6921, 0.9034], ["Ni", "6g", 0.0778, 0.4114, 0.4045], ["Si", "2c", 0, 0, 0.2067], ["Si", "2d", "1/3", "2/3", 0.2737], ["Si", "2d", "1/3", "2/3", 0.775], ["Si", "3e", 0.3508, 0, 0], ["Si", "3f", 0.682, 0, 0.5]], "relaxed_in": "r²SCAN+rVV10", "starting_structure": "a measured one from the Crystallography Open Database", "before_relaxation": {"space_group": "P321", "cell": {"a": 6.671, "c": 12.288}, "sites": [["Ni", "1a", 0, 0, 0], ["Ni", "2c", 0, 0, 0.4049], ["Ni", "2d", "1/3", "2/3", 0.0667], ["Ni", "2d", "1/3", "2/3", 0.5717], ["Ni", "6g", 0.034, 0.358, 0.1935], ["Ni", "6g", 0.038, 0.702, 0.6983], ["Ni", "6g", 0.064, 0.691, 0.9046], ["Ni", "6g", 0.079, 0.413, 0.4036], ["Si", "2c", 0, 0, 0.213], ["Si", "2d", "1/3", "2/3", 0.274], ["Si", "2d", "1/3", "2/3", 0.775], ["Si", "3e", 0.349, 0, 0], ["Si", "3f", 0.682, 0, 0.5]]}}, "measured": ["Measured at an unlisted temperature: a = 6.671 Å and c = 12.288 Å (Frank and Schubert, Acta Crystallographica B 27, 916, 1971; COD 2106046). The relaxed volume is 4.0% smaller. In the measured cell, the relaxed fractional coordinates put every atom within 0.08 Å of its measured place."], "notes_on_the_results": {"notes": ["Relaxed Ni₃₁Si₁₂: space group P321, 43 atoms in the primitive cell, 10.57 Å³ per atom, 7.88 g/cm³", "Neighbours: Ni1 has 5 Si (3 at 2.31 and 2 at 2.50 Å) and 6 Ni at 2.53 Å. Ni2 has 7 Ni (1 at 2.36, 3 at 2.42 and 3 at 2.49 Å) and 4 Si (1 at 2.37 and 3 at 2.40 Å). Ni3 has 4 Si (3 at 2.29 and 1 at 2.51 Å) and 9 Ni (3 at 2.51, 3 at 2.53 and 3 at 2.74 Å). Ni4 has 4 Si (3 at 2.41 and 1 at 2.45 Å) and 9 Ni (3 at 2.50, 3 at 2.57 and 3 at 2.64 Å). Ni5 has 4 Si at 2.22 to 2.37 Å and 8 Ni at 2.43 to 2.66 Å [anticuboctahedron]. Ni6 has 4 Si at 2.28 to 2.45 Å and 9 Ni at 2.42 to 2.76 Å. Ni7 has 5 Si at 2.29 to 2.82 Å and 8 Ni at 2.43 to 2.74 Å. Ni8 has 3 Si (1 at 2.28, 1 at 2.31 and 1 at 2.38 Å) and 8 Ni at 2.48 to 2.76 Å. Si1 has 11 Ni at 2.26 to 2.61 Å. Si2 has 10 Ni at 2.22 to 2.51 Å. Si3 and Si5 have 10 Ni at 2.28 to 2.45 Å. Si4 has 11 Ni (9 at 2.29 to 2.38 and 2 at 2.82 Å). The shortest Si–Si distance is 3.41 Å.", "Formation energy: −0.477 eV per atom, from ferromagnetic fcc Ni (space group Fm-3m) and Si (space group Fd-3m).", "Magnetism: no moments. No lower state came from starting with parallel or opposed spins.", "Band gap (r²SCAN+rVV10): none, so it is a metal. The density of states at the Fermi level, averaged over about 0.1 eV, is 0.57 per eV per atom."]}, "run_times": {"this_calculation": ["The learned potential PET-OMat, first guess at the structure, which DFT may not use (43 atoms): 7 s on 4 vCPUs (AMD EPYC).", "r²SCAN+rVV10 single point, 17 runs: from 22 s (43 atoms, 81 k-points, light settings) to 3.1 min (86 atoms, 54 k-points, spin-polarised, light settings) on 16 vCPUs, summing to 22 min.", "r²SCAN+rVV10 relaxation (43 atoms, 108 k-points, 6 steps): 63 s on 16 vCPUs (Intel Xeon).", "r²SCAN+rVV10 single point with band energies (43 atoms, 144 k-points, bands at 69 k-points): 75 s on 16 vCPUs (AMD EPYC).", "Together these used 6.4 vCPU-hours."]}}